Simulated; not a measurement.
{"film": "amorphous Ga₂O₃", "defect": "a proton", "series": "Protons in whole cells of amorphous In–Ga–Zn oxides, from film to film", "method": "Plane-wave PAW DFT in our DFT code, at the one k-point (¼, ¼, ¼) and at the film's own fixed lattice. r²SCAN found the structures, with the middle of a smooth cutoff at 330 eV in the searches and then at 540 eV. HSE06, DD-PBE0 and HISS are single points at those structures, at 510 eV. DD-PBE0 has 1/ε∞ = 0.307 of exact exchange, by the film's calculated ε∞, and HISS is a double range-separated hybrid. An even number of electrons was relaxed without spin, and then tested for a lower magnetic state in r²SCAN, but not in the hybrids. \"HSE06, relaxed\" has each structure converged again in HSE06. The search alone was at the k-point (½, ½, ½). A site is named by the metals about its O in the perfect film. The proton was relaxed from three starts on every O, and from more on the lower ones, with no anneal of the film. The hydride was relaxed in holes throughout the cell, and again about the lowest. A minimum or a hop wasn't kept if its atoms that move over 0.5 Å are 20 or more, and form a chain across the cell, and so join their own images. A glass can relax for good when it's disturbed. So at low or limiting minima the defect was undone and the film relaxed, and any gain of over 0.05 eV was added back there, and at each minimum that is nearer to that film than to the first. That test can miss a gain, so a low site may still owe some of its depth to one. It can also find a gain that a form hadn't taken, which puts that form too high. At −1, H was also searched throughout the cell as a hydroxyl beside two electrons that metals trap, mostly by drawing two metals together as the O between them made way. That search was at (¼, ¼, ¼), and passed over any form whose undoing left the glass itself lower. Each such form has its own correction for images. It had no hops, so how fast it arises is unknown. Hops between those minima were then tried in rounds, the likeliest to carry the flow first, by nudged elastic bands or from guessed saddles, and each saddle was converged and relaxed down both sides. It gets the lesser of their gains, and lies no lower than either. A converged elastic band also joins its own ends, at its top, and a low one that failed to was run longer, with twice the images. A band can step over a narrow saddle or a gain, or pass through a minimum or a hop that spans the cell, and so may join its ends too low. The search paired only minima whose O lie within 3.5 Å in the perfect film, and tried at most two hops between two O. But the film can shift two O together, so a last stage also allowed pairs whose O lie further apart, and any hop that was guessed to be low. It tried those that were likely to lower the way across, in up to six rounds. The long-range barrier is the top of the lowest way that was found from a site to its own periodic image, over the cell's lowest site, without the zero-point energy. The diffusivity D is that of one defect in equilibrium on the whole periodic network, as the mean of three axes. The search aims at the lowest way in any direction, so D is often that of one channel, which repeats from cell to cell. Rates are from harmonic transition-state theory with quantum modes and no thermal expansion, times Skodje and Truhlar's tunnelling factor for a parabolic barrier. A prefactor is one saddle's rate divided by exp(−barrier/kT), so it includes the zero-point energy, which the barrier leaves out. Every method's rate has r²SCAN's prefactor, in which any other mode within 15 cm⁻¹ of zero counts as 15. The modes are the whole cell's, at the search's settings. A site's share of the time includes its vibrations' free energy, and a rate from the lowest site counts only for that site's share. Only the sites and saddles that matter most were converged at 540 eV, and have their own hybrids and modes. The rest keep the search's energies, moved as those moved on average, though a hybrid can reorder them by a few tenths of an eV. A linear fit of ours, of the hybrids' energies to interatomic distances, then picked any further minima of charge +1 that a hybrid might put under the lowest, and up to three of those were converged too. One was passed over if it lay in another relaxed film, or if its own or a neighbour's undoing showed a gain in r²SCAN, or by that fit one of over half its depth in a hybrid. No value is the fit's. It also picked saddles to converge, where their assumed heights made a hybrid's way across seem too low or too high. A step's free energy is never taken as lower than that of either end. Where unconverged minima more than halved D in that way, the weightiest were converged too. A missed hop would make D too low, and a missed deeper site too high. A real film also has rarer and deeper sites than one cell, and other defects that trap, so fewer defects should move more slowly there. A formation energy has the Fermi level at the same method's conduction edge, with the atoms at rest, counts O from ½O₂ and H from ½H₂, and has Kumagai and Oba's correction for a charge's images, as the mean over the cell's converged structures at that charge. The level is the Fermi level at which the lowest forms that were found at the two charges tie, wherever they lie in the cell. It's counted from that edge, so one in the gap is negative. D at the edge is for the Fermi level at the conduction edge, if the proton freely becomes the cell's lowest hydride or, where that was searched, its lowest hydroxyl beside two trapped electrons, which are assumed not to move. It counts H's own three modes in each. A hydride can in fact hop, which may raise it by several decades where the (+1/−1) level is in the gap, while a lower form at −1 would lower it. In, Ga and Zn count as bonded to O within 2.65, 2.35 and 2.5 Å, and to H within 2.45, 2.2 and 2.25. A bond to O is broken or made if it passes that by 0.15 Å on both sides.", "film's_making": "The film is modelled by 8 cubic, periodic and stoichiometric cells of 180 atoms, with no surface and no hydrogen of their own. A learned potential cooled each from a melt, at 10 K/ps from 1,900 to 700 K, at no pressure. r²SCAN relaxed the cells to zero pressure, though a cube keeps a shear stress of about 1 GPa, and aged them: it put a vacancy (neutral, and +2) or a proton at each O, or a hydride beside each metal atom, relaxed, undid that and relaxed again, and kept any form that was over 0.04 eV lower with no O–O or metal–metal bond. A wider search can still find lower ones. A sputtered or ALD film isn't made so, and its structure may differ.", "known_errors": "In six cells of different compositions, r²SCAN's search went on with more starts at every O and about 70% more hops, but within its limits on which minima it pairs. That moved the barrier by at most 0.04 eV (3%), and D at 300 °C by at most 0.4 of a decade. An anneal by a learned potential, of 32 ps at up to 900 K, then led to a deeper site in two, by 0.12 and 0.18 eV (9 and 15% of the barrier, and about a decade in D), or in all six, by up to 0.5, if changes that span the cell count. In 14 cells the lowest site and the two weightiest saddles were converged again in a cell eight times as large, in r²SCAN at the lower cutoff and with no new search. The heights of 27 saddles moved by 0.12 eV (root mean square; 9% of the mean barrier), and by up to 0.3, while 1 didn't converge. None of those cells was of lowered density. Some of a site's depth in a hybrid may be a gain of the film's that r²SCAN lacks. The remaining tests were of single hops in such films. At the full cutoff and with opposite finite differences, 12 hops' r²SCAN prefactors moved by 0.08 of a decade (root mean square; 20%), but the harmonic approximation itself wasn't tested. At the same structures, 31 r²SCAN barriers differed in VASP by 0.05 eV (root mean square; 6%). Against the RPA at the same structures, 36 barriers of defects with H were on average 12% lower in r²SCAN, and 7 to 8% in HSE06 and DD-PBE0, while HISS's scattered by 12%. For 24 of bare vacancies, the root mean square difference was 5% in HSE06 and DD-PBE0, 10% in r²SCAN and 14% in HISS.", "lab_check": "For H⁺ in crystalline In₂O₃, HSE06's diffusivity at 450 °C was 6 times the measured one, within our bar of 30 times, but its activation energy was 44% (0.21 eV) too high, which misses our bar of 25%. In amorphous InGaZnO₄, HSE06's diffusivity (a geometric mean of eight cells) was off from four measured ones by a factor of 12 (from the logarithms' root mean square), within the bar of 30, being about 12 times too low at 100 °C and 19 times too high at 400. Its activation energy was 54% (0.44 eV) over the slope through those four, which misses the bar of 25%, and the other methods' were 46 to 68% over. The search was widened after the first comparison, in which HSE06 had a factor of 14 and 61%. The four are from one study, by way of a later paper's figure, of films rich in H whose ratio we took to be 1:1:1, and don't lie on one line: deuterium's slope up to 200 °C is 0.89 eV, and H's from 300 °C is 1.29. In crystalline ZnO, where we set no bar as measured slopes disagree, HSE06's diffusivity at 300 °C was about 85 times two measured ones, which traps may lower. Models of films' anneals and transistors' drift that were built on like calculations have missed their tests against measurements.", "cell": {"name": "cell 8", "atoms": "Ga72 O108", "side_Å": 12.96, "film's_density_g/cm³": 5.26, "defects_per_cm³": "5e+20"}, "search": "480 relaxations and 397 tried hops (37 of them in the last stage) gave 376 minima and 308 saddles that were kept. Of those, 6 sites and 17 tops were converged at 540 eV and kept, which in r²SCAN at 300 °C have 98% of the defect's time and 83% of the resistance. The main ones are given.", "lowest_sites": [{"site": "O 154 (Ga3)", "hydrogen": [{"nearest_O_Å": 0.982, "next_O_Å": 1.87, "between_those_O_Å": 2.82, "nearest_O's_metals": "Ga at 1.88 Å (4 O), Ga at 1.96 Å (5 O)", "Bader_charge_e": 0.63}], "film's_change": {"furthest_move": "O by 0.68 Å", "move_over_0.5_Å": "1 O", "bonds_broken": "2 Ga–O"}, "over_the_lowest_eV": {"r²SCAN": 0.0, "HSE06": 0.01, "DD-PBE0": 0.03, "HISS": 0.03, "HSE06, relaxed": 0.01}, "share_of_the_defect's_time_in_r²SCAN": {"100 °C": "29%", "400 °C": "21%"}}, {"site": "O 102 (Ga3)", "hydrogen": [{"nearest_O_Å": 0.973, "next_O_Å": 2.39, "between_those_O_Å": 3.2, "nearest_O's_metals": "Ga at 1.96 Å (4 O), Ga at 2.13 Å (5 O), Ga at 2.15 Å (6 O)", "Bader_charge_e": 0.62}], "film's_change": {"furthest_move": "O by 0.18 Å"}, "over_the_lowest_eV": {"r²SCAN": 0.01, "HSE06": 0.0, "DD-PBE0": 0.0, "HISS": 0.0, "HSE06, relaxed": 0.0}, "share_of_the_defect's_time_in_r²SCAN": {"100 °C": "27%", "400 °C": "26%"}}], "lowest_way_across_in_r²SCAN": {"steps": 23, "sites": "O 165 (Ga3), O 142 (Ga3), O 167 (Ga3), O 178 (Ga3), O 85 (Ga3), O 109 (Ga3), O 125 (Ga3), O 145 (Ga3), O 108 (Ga3), O 127 (Ga3), O 165 (Ga3)"}, "limiting_steps": [{"step": "the proton moves to another O, with its O–H bond whole at the top", "top": "a saddle", "sites": ["Ga3", "Ga3"], "H_moves_Å": 3.99, "film's_change": {"furthest_move": "Ga by 0.83 Å", "move_over_0.5_Å": "1 Ga and 3 O", "bonds_broken": "2 Ga–O", "bonds_made": "1 Ga–O"}, "hydrogen": [{"nearest_O_Å": 0.98, "next_O_Å": 2.0, "between_those_O_Å": 2.55, "nearest_O's_metals": "Ga at 1.88 Å (4 O), Ga at 1.89 Å (4 O)", "Bader_charge_e": 0.64}], "atoms_within_3.5_Å_of_the_moving_H_xyz": "H 0.00 0.00 0.00; O 0.70 -0.12 0.67; O 0.13 -1.33 -1.49; Ga 2.14 -0.47 -0.50; Ga -0.09 -1.27 1.92; O 0.28 2.40 -0.92; O -0.71 1.70 1.93; Ga 0.44 2.54 0.84; O -1.91 -1.48 1.76; O 2.18 0.07 -2.26; Ga -1.21 -2.53 -1.80; O -3.14 1.02 0.80; O -2.41 1.31 -2.08; O 3.35 0.85 0.07; Ga 1.15 -1.31 -3.00", "imaginary_wavenumber_cm⁻¹": 76, "over_the_lowest_site_eV": {"r²SCAN": 1.25, "HSE06": 1.21, "DD-PBE0": 1.2, "HISS": 1.14, "HSE06, relaxed": 1.21}, "prefactor_from_r²SCAN's_lowest_site_THz": {"100 °C": 21.0, "200 °C": 25.0, "300 °C": 28.0, "400 °C": 30.0}, "share_of_the_network's_resistance_in_r²SCAN": {"100 °C": "87%", "400 °C": "60%"}, "sets_the_barrier_in": ["r²SCAN", "HSE06", "HSE06, relaxed"]}, {"step": "the film rearranges about the defect", "top": "a saddle", "sites": ["Ga3"], "H_moves_Å": 0.22, "film's_change": {"furthest_move": "Ga by 0.99 Å", "move_over_0.5_Å": "1 Ga and 2 O", "bonds_broken": "2 Ga–O", "bonds_made": "2 Ga–O"}, "hydrogen": [{"nearest_O_Å": 0.995, "next_O_Å": 1.79, "between_those_O_Å": 2.76, "nearest_O's_metals": "Ga at 1.90 Å (5 O), Ga at 1.94 Å (5 O)", "Bader_charge_e": 0.62}], "atoms_within_3.5_Å_of_the_moving_H_xyz": "H 0.00 0.00 0.00; O -0.16 0.43 0.88; O 0.13 -1.18 -1.34; Ga 0.56 -2.20 0.05; Ga -1.53 1.77 0.56; O 0.39 1.60 -1.78; Ga 1.05 -0.12 2.24; O 1.88 -1.33 1.05; O -2.66 0.23 -0.04; Ga 1.14 -0.15 -2.45; O -0.89 -2.45 1.12; Ga -2.34 -1.42 0.80; Ga 1.22 2.71 -0.52; O -0.13 3.07 0.72; Ga -1.25 1.92 -2.51", "imaginary_wavenumber_cm⁻¹": 124, "over_the_lowest_site_eV": {"r²SCAN": 0.93, "HSE06": 0.98, "DD-PBE0": 1.01, "HISS": 1.09, "HSE06, relaxed": 0.98}, "prefactor_from_r²SCAN's_lowest_site_THz": {"100 °C": 1.9, "200 °C": 1.8, "300 °C": 1.8, "400 °C": 1.7}, "share_of_the_network's_resistance_in_r²SCAN": {"100 °C": "0%", "400 °C": "11%"}}, {"step": "the proton moves to another O, with its O–H bond whole at the top", "top": "a saddle", "sites": ["Ga3", "Ga3"], "H_moves_Å": 2.92, "film's_change": {"furthest_move": "O by 0.61 Å", "move_over_0.5_Å": "2 O", "bonds_broken": "1 Ga–O", "bonds_made": "2 Ga–O"}, "hydrogen": [{"nearest_O_Å": 0.96, "next_O_Å": 2.27, "between_those_O_Å": 2.61, "nearest_O's_metals": "Ga at 1.84 Å (4 O), Ga at 1.93 Å (6 O)", "Bader_charge_e": 0.56}], "atoms_within_3.5_Å_of_the_moving_H_xyz": "H 0.00 0.00 0.00; O -0.07 -0.85 -0.44; Ga 1.43 1.49 0.88; O 2.18 -0.08 0.63; Ga -0.77 -0.47 -2.10; Ga -0.42 -2.08 0.99; O 0.13 1.45 2.16; O -2.28 -1.12 0.90; O 0.46 2.65 -0.20; O -1.51 1.20 -1.99; O 0.46 -1.39 2.65; Ga -0.47 2.70 -1.81; Ga -3.23 0.38 0.40; O 0.72 -0.36 -3.20; O -2.54 2.03 0.66; O 1.20 -3.14 0.69; Ga -1.26 2.67 1.86", "imaginary_wavenumber_cm⁻¹": 450, "over_the_lowest_site_eV": {"r²SCAN": 1.44, "HSE06": 1.48, "DD-PBE0": 1.51, "HISS": 1.55, "HSE06, relaxed": 1.47}, "prefactor_from_r²SCAN's_lowest_site_THz": {"100 °C": 21.0, "200 °C": 21.0, "300 °C": 21.0, "400 °C": 22.0}, "share_of_the_network's_resistance_in_r²SCAN": {"100 °C": "0%", "400 °C": "4%"}}, {"step": "the proton moves to another O", "top": "a saddle", "sites": ["Ga3", "Ga3"], "H_moves_Å": 1.1, "film's_change": {"furthest_move": "Ga by 0.67 Å", "move_over_0.5_Å": "1 Ga and 2 O", "bonds_broken": "1 Ga–O", "bonds_made": "2 Ga–O"}, "hydrogen": [{"nearest_O_Å": 1.219, "next_O_Å": 1.29, "between_those_O_Å": 2.5, "nearest_O's_metals": "Ga at 1.93 Å (4 O), Ga at 2.00 Å (5 O), Ga at 2.17 Å (5 O)", "Bader_charge_e": 0.62}], "atoms_within_3.5_Å_of_the_moving_H_xyz": "H 0.00 0.00 0.00; O -0.86 -0.10 -0.86; O 1.01 0.23 0.77; Ga 0.30 -0.33 -2.39; Ga 0.90 2.34 0.57; Ga 1.08 -0.88 2.25; Ga -1.52 1.65 -1.56; O 1.96 -0.76 -1.80; O -0.76 2.74 -0.28; O -0.91 -1.82 2.00; O 2.14 1.85 -0.81; Ga 2.93 0.16 -0.35; Ga -2.53 -1.46 -1.09; O 1.44 -2.54 1.32; Ga -0.15 -3.18 0.52; O -0.23 2.46 2.07; O -0.18 1.40 -2.90; O -1.36 -2.83 -0.81; Ga -1.97 2.30 1.24", "imaginary_wavenumber_cm⁻¹": 1066, "over_the_lowest_site_eV": {"r²SCAN": 1.05, "HSE06": 1.13, "DD-PBE0": 1.21, "HISS": 1.31, "HSE06, relaxed": 1.13}, "prefactor_from_r²SCAN's_lowest_site_THz": {"100 °C": 12000.0, "200 °C": 3700.0, "300 °C": 1900.0, "400 °C": 1200.0}, "share_of_the_network's_resistance_in_r²SCAN": {"100 °C": "0%", "400 °C": "0%"}, "sets_the_barrier_in": ["DD-PBE0", "HISS"]}], "long-range_barrier_eV": {"r²SCAN": 1.25, "HSE06": 1.21, "DD-PBE0": 1.22, "HISS": 1.31, "HSE06, relaxed": 1.21}, "its_range_across_methods": {"eV": 0.1, "percent_of_their_mean": 8}, "that_barrier_plus_the_lowest_site's_formation_energy_eV": {"r²SCAN": 0.95, "HSE06": 1.2, "DD-PBE0": 1.73, "HISS": 1.67, "HSE06, relaxed": 1.22}, "level_(+1/−1)_between_the_lowest_forms,_with_H⁻_alone_at_−1,_from_the_conduction_edge_eV": {"r²SCAN": 0.33, "HSE06": 0.12, "DD-PBE0": -0.41, "HISS": -0.23, "HSE06, relaxed": 0.09}, "that_level_with_the_lower_of_H⁻_and_a_hydroxyl_beside_two_trapped_electrons_eV": {"r²SCAN": 0.33, "HSE06": 0.12, "DD-PBE0": -0.41, "HISS": -0.23, "HSE06, relaxed": 0.09}, "methods_agree_on_that_one's_sign": false, "diffusivity": {"100 °C": {"log10_of_D_in_cm²/s": {"r²SCAN": -18.3, "HSE06": -17.7, "DD-PBE0": -17.5, "HISS": -17.5, "HSE06, relaxed": -17.8}, "range_in_decades": 0.8, "log10_of_D_at_the_edge": {"r²SCAN": -18.3, "HSE06": -17.8, "DD-PBE0": -30.0, "HISS": -25.0, "HSE06, relaxed": -17.8}, "proton's_over_deuteron's_in_r²SCAN": 1.0}, "200 °C": {"log10_of_D_in_cm²/s": {"r²SCAN": -14.7, "HSE06": -14.3, "DD-PBE0": -14.2, "HISS": -14.4, "HSE06, relaxed": -14.3}, "range_in_decades": 0.5, "log10_of_D_at_the_edge": {"r²SCAN": -14.7, "HSE06": -14.3, "DD-PBE0": -24.0, "HISS": -20.3, "HSE06, relaxed": -14.3}, "proton's_over_deuteron's_in_r²SCAN": 1.1}, "300 °C": {"log10_of_D_in_cm²/s": {"r²SCAN": -12.4, "HSE06": -12.1, "DD-PBE0": -12.1, "HISS": -12.4, "HSE06, relaxed": -12.1}, "range_in_decades": 0.3, "log10_of_D_at_the_edge": {"r²SCAN": -12.4, "HSE06": -12.1}, "proton's_over_deuteron's_in_r²SCAN": 1.1}, "400 °C": {"log10_of_D_in_cm²/s": {"r²SCAN": -10.8, "HSE06": -10.7, "DD-PBE0": -10.7, "HISS": -11.0, "HSE06, relaxed": -10.7}, "range_in_decades": 0.3, "log10_of_D_at_the_edge": {"r²SCAN": -10.8, "HSE06": -10.7, "DD-PBE0": -17.4, "HISS": -15.0, "HSE06, relaxed": -10.7}, "proton's_over_deuteron's_in_r²SCAN": 1.1}}, "Arrhenius_fit_of_D": {"activation_energy_eV": {"r²SCAN": 1.25, "HSE06": 1.18, "DD-PBE0": 1.14, "HISS": 1.08, "HSE06, relaxed": 1.18}, "log10_of_D0_in_cm²/s": {"r²SCAN": -1.4, "HSE06": -1.8, "DD-PBE0": -2.1, "HISS": -2.9, "HSE06, relaxed": -1.8}}, "notes": ["The defect was undone at 76 minima of charge +1, and the film gained under 0.05 eV at each.", "At 1 of these sites and saddles the modes failed, or didn't suit a minimum or a saddle, so the others' stand in.", "At 1 of the converged sites and tops the run in relaxed HSE06 failed or moved away, so the HSE06 single point stands in, plus the others' mean change on relaxing."], "run_times": ["rough r²SCAN relaxations of a search, in our DFT code, 63 runs (180 atoms): 45 to 255 s each on 4 vCPUs (AMD EPYC, Intel Xeon).", "rough r²SCAN searches for saddles, from guesses or nudged elastic bands, with their descents, in our DFT code, 120 runs (181 atoms): 600 to 6,219 s each on 4 vCPUs (AMD EPYC, Intel Xeon).", "rough r²SCAN nudged elastic bands with twice the images, and their saddles and descents, in our DFT code, 5 runs (181 atoms): 918 to 1,450 s each on 8 vCPUs (AMD EPYC, Intel Xeon).", "rough r²SCAN searches for saddles, from guesses or nudged elastic bands, with their descents, in our DFT code, 37 runs (181 atoms): 102 to 2,319 s each on 8 vCPUs (AMD EPYC, Intel Xeon).", "rough r²SCAN relaxations of a search, in our DFT code, 19 runs (180 atoms): 28 to 238 s each on 8 vCPUs (AMD EPYC, Intel Xeon).", "r²SCAN relaxation and single point, in our DFT code, 7 runs (181 atoms): 10 to 12 s each on one H200.", "single points in HSE06, DD-PBE0, HISS, with the search for lower states, in our DFT code, 18 runs (181 atoms): 35 to 42 s each on one H200.", "HSE06 relaxation and single point, in our DFT code, 7 runs (181 atoms): 18 to 29 s each on one H200.", "the whole cell's rough r²SCAN force constants, by finite differences, in our DFT code, 17 runs (181 atoms): 112 to 165 s each on one H200.", "r²SCAN saddle search and single point, in our DFT code, 11 runs (181 atoms): 12 to 18 s each on one H200.", "HSE06 saddle search and single point, in our DFT code, 10 runs (181 atoms): 23 to 30 s each on one H200.", "the molecule H₂ in each method, in our DFT code (2 atoms): 47 s on one H200.", "r²SCAN saddle search and single point, in our DFT code, 5 runs (181 atoms): 211 to 529 s each on 8 vCPUs (AMD EPYC, Intel Xeon).", "single points in HSE06, DD-PBE0, HISS, with the search for lower states, in our DFT code, 5 runs (181 atoms): 42 to 58 s each on one H100.", "HSE06 saddle search and single point, in our DFT code, 5 runs (181 atoms): 25 to 36 s each on one H100.", "the whole cell's rough r²SCAN force constants, by finite differences, in our DFT code, 5 runs (181 atoms): 124 to 165 s each on one H100."]}